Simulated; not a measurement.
{"formula": "La4NS3Cl3", "space_group": "P6_3mc", "property": "effective masses", "method": {"name": "r²SCAN without spin–orbit coupling or phonons, as the bare bands' conductivity masses, averaged over each edge's carriers at 300 K", "program": "The DFT code and BoltzTraP2 26.3.1"}, "notes": ["A carrier's mass is the harmonic mean over directions.", "The distance to the next band is the least at one k-point, among the states within 0.1 eV of the edge.", "Coordinates of k are in the reciprocal axes of the conventional cell.", "The remaining notes are on the crystal's structure and ground state.", "The gap in r²SCAN is typically 20 to 30% too narrow, by our tests."], "caution": "Some of these results are doubtful; see the notes after them.", "structure": {"cell": {"a": 9.456, "c": 7.032}, "sites": [["La", "2b", "1/3", "2/3", 0], ["La", "6c", 0.2011, 0.7989, 0.4583], ["N", "2b", "1/3", "2/3", 0.3443], ["S", "6c", 0.4685, 0.5315, 0.7392], ["Cl", "6c", 0.1312, 0.8688, 0.0673]], "relaxed_in": "r²SCAN", "starting_structure": "a calculated one from the Materials Project"}, "values": {"electron_mass_mₑ": 4.6, "electron_masses_by_direction_mₑ": {"in the ab plane": 10, "along c": 2.2}, "electron_density_of_states_mass_mₑ": 7.6, "effective_density_of_conduction_states_at_300_K_per_cm3": 5.3e+20, "conduction_bottom_at": "near k = (0.08, 0.03, 0)", "distance_to_the_next_conduction_band_eV": 0.0, "hole_mass_mₑ": 1.2, "hole_masses_by_direction_mₑ": {"in the ab plane": 3.8, "along c": 0.53}, "hole_density_of_states_mass_mₑ": 2.4, "effective_density_of_valence_states_at_300_K_per_cm3": 9.5e+19, "valence_top_at": "near k = (0.08, 0.03, 0)", "distance_to_the_next_valence_band_eV": 0.04}, "ground_state": {"method": "r²SCAN", "program": "dft", "energy_above_hull_meV_per_atom": 0, "magnetic_order": "none"}, "notes_on_the_results": {"notes": ["Two bands meet at the conduction bottom."], "on_the_method": {"known_error": "We have no test on bands as narrow as its electrons', whose masses depend strongly on the functional, and whose real carriers often hop as small polarons, while in our tests the holes' masses of nine semiconductors were 13% off HSE06's."}}, "run_times": {"this_property": ["r²SCAN single point with band energies, 5 runs (22 atoms, 36 k-points): from 17 s (bands at 20 k-points) to 2.1 min (bands at 320 k-points) on 16 vCPUs (AMD EPYC), summing to 6.6 min.", "r²SCAN single point with band energies, 2 runs (22 atoms, 36 k-points): 25 s (bands at 1 k-point) and 39 s (bands at 5 k-points) on 4 vCPUs (AMD EPYC).", "BoltzTraP2, band interpolation and Boltzmann transport (22 atoms, 20 bands, 253 irreducible k-points): 13 s on 4 vCPUs (AMD EPYC).", "Together these used 1.9 vCPU-hours."]}}